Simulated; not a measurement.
{"formula": "Na2W2O7", "space_group": "Cmce", "property": "the electronic and static permittivities, Born charges and optical vibrations at Γ", "method": {"name": "the dielectric response, starting from the crystal as relaxed in LDA", "program": "our DFT code", "run_in": "LDA", "as_run": ["Our DFT code calculated the response to a field and the vibrations at Γ by perturbation theory in LDA, for the relaxed crystal."], "by_quantity": ["birefringence: LDA, of the electrons alone, at long wavelengths; in size", "refractive index: LDA, of the electrons alone, at long wavelengths"], "in_general": "Perturbation theory gives the electronic permittivity and, except in most magnets, the Born charges. Where it can't take the ground state's functional, another stands in. Harmonic vibrations give the ions' part. Against measurements, r²SCAN's electronic permittivity was typically 5% off (HSE06's 2%), at worst 31% high or 66% low, and the top frequency 3%. Across 120 crystals, r²SCAN's static permittivity was typically 4% off below 20, and 21% above. Our DFT code gives the electrons' response and force constants. A repeat uses VASP. Our own scripts take slopes where runs give only forces or Berry phases, impose symmetry and sum rules, find the modes, and apply Gonze and Lee's formulas."}, "notes": ["Our DFT code calculated the response to a field and the vibrations at Γ by perturbation theory in LDA, for the relaxed crystal."], "structure": {"cell": {"a": 7.157, "b": 11.601, "c": 14.471}, "sites": [["Na", "8d", 0.2538, 0, 0], ["Na", "8f", 0, 0.17, 0.3451], ["W", "8e", 0.25, 0.4121, 0.25], ["W", "8f", 0, 0.2489, 0.585], ["O", "8f", 0, 0.1196, 0.0269], ["O", "8f", 0, 0.1259, 0.7824], ["O", "8f", 0, 0.1383, 0.5014], ["O", "16g", 0.1995, 0.0063, 0.3404], ["O", "16g", 0.2041, 0.2357, 0.6565]], "relaxed_in": "LDA", "starting_structure": "a measured one from the Crystallography Open Database"}, "values": {"electronic_permittivity": 3.39, "static_permittivity": 8.7, "refractive_index": 1.84, "birefringence": 0.226, "lowest_optical_vibration_at_Γ_in_cm⁻¹": 31, "highest_vibration_at_Γ_without_the_longitudinal_shift_in_cm⁻¹": 981, "highest_vibration_at_Γ_with_the_longitudinal_shift_in_cm⁻¹": 981}, "notes_on_the_results": {"notes": ["Electronic permittivity ε∞, with the ions held: 3.85 along a, 3.02 along b and 3.30 along c, with a mean of 3.39. Well below the gap and above the vibrations, the mean gives a refractive index of 1.840, and the birefringence is 0.226.", "Born charges in e, as means over directions, with their range over an element's sites: Na +1.25 to +1.27, W +3.53 to +5.72, O −2.62 to −1.37.", "Static permittivity, with the ions free and the cell held: 12.7 along a, 5.95 along b and 7.57 along c, with a mean of 8.73. Of the 5.35 that the ions add to the mean, 0.87 comes from the vibration at 256 cm⁻¹ (kinetic energy 89% O), 0.76 from that at 628 cm⁻¹ (97% O) and 0.62 from that at 154 cm⁻¹ (42% O, 30% W and 28% Na). The lowest vibration that adds 0.1 or more is at 75 cm⁻¹ (65% W and 27% O), and adds 0.16. The polar vibrations' mean frequency, weighted by what each adds and taken over inverse squares, is 190 cm⁻¹. That leaves out those under 75 cm⁻¹, which together add only 0.05.", "Optical vibrations at Γ, without the longitudinal shift, run from 31 to 981 cm⁻¹, and number 129. The lowest one's kinetic energy is 75% W and 20% O, and the highest one's 98% O. With the field that a long polar wave brings, the polar vibrations reach 975 cm⁻¹ at most, so the highest frequency is still the 981 of one that isn't polar."]}, "run_times": {"this_calculation": ["Our DFT code, LDA DFPT Γ-point phonons, permittivity and Born charges with their ground state (44 atoms, 16 k-points, further k-points of its own for the field's response): 3.1 min on 16 vCPUs (AMD EPYC)."]}}